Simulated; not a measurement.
{"formula": "Ce2EuS2F4", "space_group": "I4/mmm", "property": "magnetic ordering temperature, exchange couplings and magnons", "method": {"name": "r²SCAN+U (U = 5.4 eV on Eu) linear response, with a classical Monte Carlo", "program": "The DFT code and UppASD 6.0.2", "known_error": "In our tests on seven compounds of Eu that r²SCAN makes ferromagnetic metals, its model ordered at 0.6 to 4.4 times the measured temperature, and found a lower order than ferromagnetism in the six that are really antiferromagnets."}, "notes": ["These values belong to the calculated collinear order, which may well not be the real one, and another order would have others.", "The spins are turned slightly, with all the electrons free to relax, and the energy is mapped on E = −Σ J e·e over pairs of unit vectors, so a positive J favours parallel spins.", "The response is on a k-mesh of 189 points, with 102 empty bands and a smearing of 0.05 eV.", "The Curie–Weiss temperature is much rougher than an ordering temperature, and can have the wrong sign where couplings compete.", "The remaining notes are on the crystal's structure and ground state.", "r²SCAN leaves the 4f electron of trivalent Ce at the Fermi level, which can make an insulator a metal. A partly filled 4f shell has several states in r²SCAN, and a calculation can end in one that is up to 0.1 eV per atom above the lowest. r²SCAN can make the volume of a compound of divalent Eu 5% too small.", "r²SCAN can give a metal moments that are too large, or that the real one lacks, and can choose the wrong order."], "caution": "Some of these results are doubtful; see the notes after them.", "structure": {"cell": {"a": 4.019, "c": 19.703}, "sites": [["Ce", "4e", 0, 0, 0.343], ["Eu", "2a", 0, 0, 0], ["S", "4e", 0, 0, 0.196], ["F", "8g", 0, 0.5, 0.0716]], "relaxed_in": "r²SCAN", "starting_structure": "a calculated one, made by putting other elements into a structure from the Materials Project or the Crystallography Open Database and relaxing it with the learned potential PET-OMat"}, "values": {"curie_temperature_K": null}, "ground_state": {"method": "r²SCAN", "program": "dft", "energy_above_hull_meV_per_atom": 17, "magnetic_order": "ferromagnetic", "kind_of_order_is_decided_in_this_method": false}, "notes_on_the_results": {"notes": ["Because of the f moments of Ce, none of the figures below is given as a value.", "In this calculation it is an insulator, with a gap of 0.35 eV. That is judged on a k-mesh, between whose points so narrow a gap may close. Its spins are Ce 1.00 and Eu 6.98 μB, with what they induce around them. Spin–orbit coupling is left out, and the functional describes the f moments of Ce badly, so what follows may be far from the truth.", "The chief couplings in meV, each with the first atom's number of such neighbours: Ce–Ce +0.29 (4 at 4.02 Å), +0.07 (2 at 4.64 Å), −0.01 (2 at 4.64 Å), −0.05 (2 at 5.68 Å), +0.03 (2 at 5.68 Å), +0.01 (8 at 7.34 Å); Eu–Eu −0.44 (4 at 4.02 Å); Ce–Eu +0.13 (2 at 4.20 Å), +0.09 (2 at 4.20 Å).", "All of one atom's couplings add up to: Ce +1.90, Eu −0.75 meV. The model fades them out between 7 and 14 Å, and each sum is of the faded ones, though the chief couplings are given whole.", "Cooled in UppASD, the model ends in a spiral or canted state, 0.28 meV per spin below this order. That gain is 35.5% of the cooled state's energy. In that state the Eu–Eu pairs at 4.02 Å that are parallel in this order have a mean cosine of −0.81, and the Ce–Eu pairs at 4.20 Å that are parallel in this order have a mean cosine of +0.30.", "In a classical Monte Carlo (UppASD) the cooled state orders at 4.1 K, against 6.5 K in mean field. That state isn't the collinear order that was calculated. Couplings from small turns may not hold so far from the calculated order, so they suggest only that turning some spins would lower it. The Curie–Weiss temperature is −5.4 K for these classical spins.", "In our tests this response put near neighbours' couplings up to about 4 meV too far in favour of the order that it started from. With couplings as weak as these, that can decide whether the order is stable, and raise its temperature and its magnons' energies and speeds.", "The remaining notes are on the crystal's structure and ground state.", "The magnetic order is undecided, since the lowest states are too close to rank with confidence.", "A distortion to a lower symmetry strains the crystal by up to 0.2%, which is averaged out in the structure that is given.", "r²SCAN puts europium's filled 4f states too high, which often closes a gap, and then makes its magnetic order unreliable. In that functional the crystal's electrons nearly fill whole bands, so the real one may well be a semiconductor."]}, "run_times": {"this_property": ["r²SCAN+U single point (9 atoms, 96 k-points, spin-polarised, light settings): 71 s on 4 vCPUs (Intel Xeon).", "r²SCAN+U single point with exchange couplings (9 atoms, 189 k-points, spin-polarised): 7.4 min on 16 vCPUs (Intel Xeon).", "UppASD, classical Heisenberg Monte Carlo temperature scan with the model's ground state (3 spins and 296 couplings per cell, supercells of some thousands of spins): 59 s on 16 vCPUs (AMD EPYC).", "Together these used 2.3 vCPU-hours."]}}